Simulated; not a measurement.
{"formula": "WNi4Pt4", "space_group": "I4/mmm", "property": "magnetic moments under pressure", "method": {"name": "r²SCAN, from cells of slightly less and more volume with the shape and atoms relaxed, at 0 K", "program": "dft", "known_error": "In our tests of r²SCAN on three strongly magnetic metals, the net moment's fall with pressure was within 12% of the measured one in two of them, but three times too small in YFe₂, and in 29 crystals whose d ln m/d ln V was 1 or more, another meta-GGA found no magnetic order in half, and typically differed by a factor of two in the rest."}, "notes": ["The values leave out spin–orbit coupling.", "The remaining notes are on the crystal's structure and ground state.", "r²SCAN can give a metal moments that are too large, or that the real one lacks, and can choose the wrong order."], "caution": "The crystal's structure or ground state is in some doubt; see the notes after the results.", "values": {"log_moment_slope_with_log_volume": 4.61, "hydrostatic_bulk_modulus_GPa": 244}, "structure": {"cell": {"a": 7.993, "c": 3.772}, "sites": [["W", "2a", 0, 0, 0], ["Ni", "8i", 0.3383, 0, 0], ["Pt", "8h", 0.3337, 0.3337, 0]], "relaxed_in": "r²SCAN", "starting_structure": "a calculated one from the Alexandria database"}, "ground_state": {"method": "r²SCAN", "program": "dft", "energy_above_hull_meV_per_atom": 97, "magnetic_order": "ferromagnetic", "kind_of_order_is_decided_in_this_method": false}, "notes_on_the_results": {"notes": ["With 2% less and more volume (steps of 0.02 in ln V), and the shape and atoms relaxed, in the same magnetic order, the pressure changes by +5.16 and −4.61 GPa, which is a bulk modulus of 244 GPa. Each 1% of volume changes a by 0.39% and c by 0.22%.", "The integral of the spin density's size, which is 0.32 μB per atom, changes by −8.78% when squeezed and by +9.66% when stretched, so d ln m/d ln V is 4.61. The net moment changes by −0.174 and +0.202 μB per formula unit.", "The remaining notes are on the crystal's structure and ground state.", "The magnetic order is undecided, since the lowest states are too close to rank with confidence."]}, "run_times": {"this_property": ["r²SCAN relaxation in a fixed cell, 5 runs (9 atoms, 1,029 k-points, spin-polarised): from 9 s (1 step) to 43 s (3 steps) on 16 vCPUs, summing to 2.1 min."]}}